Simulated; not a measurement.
{"formula": "V2FePd5", "space_group": "Pbam", "property": "relaxed structure and formation energy", "method": {"name": "r²SCAN", "program": "dft", "known_error": "On magnetic metals in our tests, it missed measured formation enthalpies by 0.08 eV per atom and volumes by 2% on average. Its competing phases and elements may have used any of our builds. Put on one zero, their energies agreed within 0.13 meV per atom in nine of ten, but about one magnetic run in fifty ended in another state."}, "notes": ["A learned potential took the relaxation's first steps, and DFT finished it. No distortion of lower symmetry was looked for, except any that an order of spins or orbitals brings, so the crystal may be unstable against one.", "The hull is built from a list of measured and predicted phases of these elements, in the same method. Most of those were relaxed by a learned potential and then loosely by DFT, which in a few left the potential's cell as it was.", "In our tests the cohesive energies of 22 transition metals missed by 0.4 eV per atom on average, and a compound carries its elements' errors in proportion.", "The states at the Fermi level are averaged over about 0.1 eV.", "A label such as Pd1 counts that element's sites, in the structure's order.", "The formation energy is relative to bcc V, ferromagnetic bcc Fe and fcc Pd (ferromagnetic in r²SCAN, unlike the real metal; the moments lower that metal by about 10 meV per Pd atom).", "Our list of phases has no other structure of this formula, so none was compared.", "r²SCAN puts the magnetic metals Cr, Fe and Co too low in energy beside many of their compounds, so one that has been made can seem unstable, most of all where that element is among its competing phases. In our tests, the formation energies of CoSb, Co₂P, Zr₂Co, HfCo₂, FeGe, FeSi and Cr₃Si lay about 0.1 to 0.2 eV per atom above measured ones, but those of Pt's alloys with Cr or Fe (CrPt₃, FePt, FePt₃ and Fe₃Pt) lay about as far below.", "r²SCAN can give a metal moments that are too large, or that the real one lacks, and can choose the wrong order."], "values": {"formation_energy_eV_per_atom": -0.263, "energy_above_hull_meV_per_atom": 9, "cohesive_energy_eV_per_atom": 4.58, "band_gap_eV": 0.0, "states_at_fermi_level_per_eV_per_atom": 0.64, "unenhanced_sommerfeld_coefficient_mJ_per_K2_per_mol_of_atoms": 1.5, "density_g_per_cm3": 10.0, "volume_Å3_per_atom": 14.33, "magnetic_order": "ferrimagnetic", "kind_of_order_is_decided_in_this_method": true, "net_moment_μB_per_formula_unit": 0.7, "dimensions_of_bonding": 3, "is_polar": false, "nearest_neighbours_Å": {"Fe–Pd": 2.67, "V–Pd": 2.67, "Pd–Pd": 2.72}, "neighbours": {"V": "10 Pd at 2.67 to 2.80 Å and 2 Fe at 2.71 Å [cuboctahedron]", "Fe": "8 Pd (4 at 2.67, 2 at 2.69 and 2 at 2.73 Å) and 4 V at 2.71 Å [cuboctahedron]", "Pd1": "6 Pd (4 at 2.72 and 2 at 2.78 Å), 2 Fe at 2.73 Å and 4 V at 2.73 Å [cuboctahedron]", "Pd2": "4 V (2 at 2.67 and 2 at 2.80 Å), 2 Fe at 2.67 Å and 6 Pd (2 at 2.72, 2 at 2.73 and 2 at 2.78 Å) [cuboctahedron]", "Pd3": "4 V (2 at 2.67 and 2 at 2.78 Å), 1 Fe at 2.69 Å and 7 Pd (4 at 2.73 and 3 at 2.78 Å) [cuboctahedron]"}, "shortest_distances_of_other_pairs_Å": {"V–V": 3.84, "Fe–Fe": 3.84}, "lowest_mixture_of_other_formulas": [{"formula": "VPd2", "space_group": "Immm", "share_of_atoms": 0.621, "formation_energy_eV_per_atom": -0.314, "structure_is_from": "the Materials Project"}, {"formula": "VFe2Pd6", "space_group": "Fmmm", "share_of_atoms": 0.316, "formation_energy_eV_per_atom": -0.229, "structure_is_from": "Alexandria"}, {"formula": "VFe7", "space_group": "I4/mmm", "share_of_atoms": 0.062, "formation_energy_eV_per_atom": -0.08, "structure_is_from": "our own calculations"}], "energy_above_that_mixture_meV_per_atom": 9}, "structure": {"cell": {"a": 5.463, "b": 10.937, "c": 3.836}, "sites": [["V", "4g", 0.2469, 0.125, 0], ["Fe", "2b", 0, 0, 0.5], ["Pd", "2d", 0, 0.5, 0.5], ["Pd", "4g", 0.2409, 0.8807, 0], ["Pd", "4h", 0.009, 0.2459, 0.5]], "relaxed_in": "r²SCAN", "before_relaxation": {"source": "a calculated one from the Alexandria database", "space_group": "Pbam", "cell": {"a": 5.487, "b": 10.964, "c": 3.846}, "sites": [["V", "4g", 0.2433, 0.1223, 0], ["Fe", "2b", 0, 0, 0.5], ["Pd", "2d", 0, 0.5, 0.5], ["Pd", "4g", 0.2397, 0.8803, 0], ["Pd", "4h", 0.0072, 0.2464, 0.5]]}}, "run_times": {"relaxation_and_ground_state": ["The learned potential PET-OMat, first guess at the structure, which DFT may not use (16 atoms): 8 s on 4 vCPUs (Intel Xeon).", "r²SCAN single point, 2 runs (16 atoms): 30 s (140 k-points, light settings) and 44 s (48 k-points, spin-polarised) on 4 vCPUs (Intel Xeon).", "r²SCAN single point, 31 runs (spin-polarised): from 9 s (16 atoms, 140 k-points, light settings) to 2.4 min (32 atoms, 80 k-points, light settings) on 16 vCPUs, summing to 27 min.", "r²SCAN relaxation, 5 runs (spin-polarised): from 26 s (16 atoms, 180 k-points, 6 steps) to 2.7 min (32 atoms, 96 k-points, 10 steps) on 16 vCPUs, summing to 6.8 min.", "r²SCAN single point with band energies (16 atoms, 420 k-points, bands at 195 k-points, spin-polarised): 57 s on 16 vCPUs (AMD EPYC).", "Together these used 9.3 vCPU-hours."]}}